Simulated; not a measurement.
{"formula": "Co5MnO12", "space_group": "C2/m", "property": "orbital make-up of the electronic states", "method": {"name": "r²SCAN+U+rVV10 (U = 2.3 eV on Co and 1.7 eV on Mn), with Löwdin's projections of the states", "program": "our DFT code", "known_error": "In our tests on eleven compounds of Cr to Ni, VASP's U, which acts on other orbitals than our DFT code's, gave the d states 1 to 9 points more of the valence edge, in one made the lowest empty state another band's, and moved the d states' centre up by up to 0.4 eV and the anion's p down by up to 0.6 in the five where those were compared, while another choice of orbitals often changes a share by 10 to 60% of itself."}, "notes": ["Our DFT code projects the states on free atoms' orbitals, made orthogonal by Löwdin's method, and our own script averages over energy, so counts and shares are approximate.", "A shell's centre is the mean energy of the middle 80% of its filled states, over all its element's atoms, and its marks are the means around their 10% and 90% points. Its count includes its share of the bonds, so a formally empty shell has one too.", "What a shell has below the lowest energy that is counted, as in the 2s bands of N, O and F, is left out, so its count can be short.", "Energies are from the valence-band top, and states are counted down to −12 eV. A shell may have gaps between its marks, so its centre is a mean and needn't be a level. Weight in a distant band can pull a mark far out, and the centre too.", "The U lowers the filled states of the shell that it acts on and raises the empty ones, so these figures depend on its size.", "The shares of the highest filled and the lowest empty state are means over any states that are degenerate with them. Those within 0.3 eV can differ, since a flatter band nearby can outweigh that state.", "The rest of the states lies in shells that aren't named, such as most elements' outer s, or in no orbital, as between the atoms. Most metals' empty p shells aren't projected on, so their neighbours' counts and shares take in part of that weight.", "The remaining notes are on the crystal's structure and ground state.", "In our tests on oxides, the gap in r²SCAN with a U missed measured ones by 0.5 eV on average, and was about as often too wide as too narrow.", "r²SCAN+U+rVV10 can choose the wrong magnetic order, or give one to a crystal that really has none."], "caution": "The crystal's structure or ground state is in some doubt; see the notes after the results.", "values": {"filled_shells": {"Co 3d": {"electrons_per_atom": 6.9, "centre_eV": -3.56, "lower_mark_eV": -6.0, "upper_mark_eV": -1.0}, "Mn 3d": {"electrons_per_atom": 4.8, "centre_eV": -3.78, "lower_mark_eV": -6.2, "upper_mark_eV": -1.3}, "O 2p": {"electrons_per_atom": 4.8, "centre_eV": -3.01, "lower_mark_eV": -5.8, "upper_mark_eV": -0.7}}, "shares_within_0.3_eV_of_the_valence_band_top_percent": {"O 2p": 83, "Co 3d": 15, "Mn 3d": 1, "the rest": 1}, "shares_within_0.3_eV_of_the_conduction_band_bottom_percent": {"Co 3d": 81, "O 2p": 14, "Mn 3d": 3, "the rest": 2}, "shares_of_the_highest_filled_state_percent": {"O 2p": 92, "Co 3d": 6, "the rest": 1}, "shares_of_the_lowest_empty_state_percent": {"Co 3d": 92, "O 2p": 6, "the rest": 2}}, "structure": {"cell": {"a": 4.902, "b": 8.388, "c": 8.879, "beta": 79.06}, "sites": [["Co", "2a", 0, 0, 0], ["Co", "4g", 0, 0.3333, 0], ["Co", "4h", 0, 0.1667, 0.5], ["Mn", "2d", 0, 0.5, 0.5], ["O", "4i", 0.2022, 0, 0.392], ["O", "4i", 0.3695, 0, 0.8935], ["O", "8j", 0.1306, 0.1666, 0.1062], ["O", "8j", 0.2053, 0.331, 0.392]], "relaxed_in": "r²SCAN+U+rVV10 (U = 2.3 eV on Co and 1.7 eV on Mn)", "starting_structure": "a calculated one from the Materials Project"}, "ground_state": {"method": "r²SCAN+U+rVV10", "program": "our DFT code", "energy_above_hull_meV_per_atom": 183, "magnetic_order": "antiferromagnetic"}, "notes_on_the_results": {"notes": ["The remaining notes are on the crystal's structure and ground state.", "The electrons with a U may settle in several states, and this is the lowest that a search found in this cell."]}, "run_times": {"this_property": ["Our DFT code, r²SCAN+U+rVV10 single point with density of states (36 atoms, 45 k-points, 588-point k-mesh for the density of states, spin-polarised): 3.5 min on 16 vCPUs (AMD EPYC)."]}}